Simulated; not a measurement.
{"material": "A free film of polar orthorhombic (Pca2₁) ZrO2 with (010) faces, 6 layers of cations thick, in a 2×1 cell, at its crystal's own lattice, bare", "series": ["A free film of polar orthorhombic (Pca2₁) ZrO2 with (010) faces, 6 layers of cations thick, at its crystal's own lattice, bare. What changes is the cell, in which a larger one allows more reconstructions.", "A free film of a compound in the phase polar orthorhombic (Pca2₁) with (010) faces, 6 layers of cations thick, in a 2×1 cell, at its crystal's own lattice, bare. What changes is the compound."], "method": "Plane-wave PAW DFT in VASP 6.6.1, with static nuclei and a 600 eV cutoff, on a neutral periodic film of Zr24O48 with 14 Å of vacuum and a dipole correction. It was cut from the crystal's r²SCAN+rVV10 structure (indexed on a cell of 5.273, 5.062 and 5.085 Å at 90.0°, 90.0° and 90.0°), with a face of 10.169 × 5.273 Å at 90.0°. Energies are on a 1×2 k-mesh that is shifted off Γ. Levels are on a 1×2 one with Γ, which can miss a band's edge, and so are HSE06's energies, as differences from r²SCAN+rVV10's. One-shot HSE06 is HSE06's energy and levels on r²SCAN+rVV10's orbitals, without self-consistency. There is no vibrational energy, substrate or electrode. The learned potential PET-MAD, with an electrostatic term of ours, relaxed 292 arrangements of a face on 1 cut between the layers of cations, with the inside held, and then 38 whole films. It also relaxed 2 starts made from the forms that like films take at another thickness or strain, in a smaller cell or in a like compound. With steps from PET-MAD, r²SCAN+rVV10 relaxed 4 structures, and this is the lowest that keeps the phase. The others ended +0.02, +0.06 and -1.36 eV from it. No larger cell was searched, and no other phase unless this film or a like one fell into it. Every atom was free, with no symmetry. The other functionals' values are single points on that structure and on its crystal's. By our own marks, a film keeps its phase if at most a twentieth of its middle layers' bonds break, as few are new, and as vectors they lie within 0.35 Å of the crystal's on average. A bond that moves by over 1.2 Å counts as broken.", "known_errors": ["r²SCAN+rVV10's bare surface energies, as means over Wulff shapes, against 17 measured on oxides, nearly all by calorimetry on powders: 28% off on average (our mark is 25%), and 7 are too large in size; the changes between them are 79% off (mark 50%), and 37 of 49 go the right way. This missed our marks. The measurements disagree too: monoclinic ZrO2 has 3.45 J/m² by its heat of solution (Radha et al., 2009), and 1.93 by that of adsorbing water (Drazin and Castro, 2015).", "r²SCAN+rVV10's shifts of the outer atoms, against 18 from diffraction on TiO2, Al2O3, MgO and ZnO: 64% off on average (our mark is 40%), and 12 are too large in size; 16 of 18 have the right sign. This missed our marks.", "The crystals' ionisation energies in HSE06, one-shot or self-consistent, against 9 from photoemission on oxides and GaN: 7% off on average (our mark is 10%), and 3 are too large in size; the changes between them are 71% off (mark 50%), and 24 of 27 go the right way. This missed our marks.", "A search with twice the effort, from another seed, found a lower form, by over 0.02 J/m², in 0 of 40 bare films that keep their phase. The largest gain was 0.00 J/m², or 0% of their mean surface energy.", "The records give the forms so found, but a film with no such start may have missed as much.", "In PBEsol, Quantum ESPRESSO's energies for each area differ from VASP's by 1.1% on average, in 82 of our bare films.", "On average over the 319 of our bare ZrO2 films that had both, one-shot HSE06 differs from self-consistent HSE06 by 0.2% in the energy for each area, +0.05 eV (+0.6%) in the ionisation energy and +0.12 eV (+2.4%) in the gap."], "doubts": ["Some of these results are doubtful; see the notes after them."], "thickness_at_the_crystal's_density_nm": 1.52, "r²SCAN+rVV10_phase": "Of the 80 bonds that its middle has as cut, it has broken 0, and it has made 0 new. As vectors they lie 0.15 Å from the crystal's. The coordination there is 6.7. So it keeps its phase. It is only metastable, as another film that was found lies 1.36 eV a cell (56 meV per cation) lower in r²SCAN+rVV10, at the same lattice. Of the 88 bonds that that one's middle has as cut, it has broken 10, and it has made 4 new. As vectors they lie 0.62 Å from the crystal's. The coordination there is 6.5. So it has left its phase, as it was cut. Of the compound's crystals that we calculated, each turned and strained to fit, the nearest to its middle is polar orthorhombic (Pca2₁), with the atoms a root-mean-square 0.17 Å off, and the next is non-polar orthorhombic (Pbcn), at 0.30 Å. That is no close fit.", "energies": {"about": "The film's energy over that of its crystal, for the area of its two faces, so it's their mean.", "surface_energy_J_per_m2": {"r²SCAN+rVV10": 1.962, "r²SCAN": 1.702, "PBEsol": 1.577, "LDA": 1.843, "one-shot HSE06": 1.552, "HSE06": 1.55, "spread_as_percent_of_the_main_value": 21}, "the_compound's_usual_phase": "monoclinic (P2₁/c)", "the_film's_energy_over_that_phase's_crystal_meV_per_cation": {"r²SCAN+rVV10": 581.9, "r²SCAN": 524.7, "PBEsol": 492.0, "LDA": 554.1, "one-shot HSE06": 495.3, "HSE06": 495.0}, "its_own_crystal's_part_of_that_meV_per_cation": {"r²SCAN+rVV10": 34.8, "r²SCAN": 50.0, "PBEsol": 52.3, "LDA": 40.1, "one-shot HSE06": 62.4, "HSE06": 62.7}}, "r²SCAN+rVV10_stress": {"about": "The film's stress beyond its crystal's, as the mean of its two faces. It's positive where a face would shrink, and x is along the cell's first axis.", "surface_stress_N_per_m": {"xx": -1.41, "yy": 0.53, "xy": 3.0}}, "r²SCAN+rVV10_polarisation": {"cations'_mean_shift_against_the_anions_along_x_y_and_the_normal_A": {"in_the_crystal": [-0.289, 0.0, 0.0], "in_the_film's_middle": [-0.265, 0.033, 0.0]}, "about_that_shift": "The film's is the crystal's, plus the mean change in each middle cation's offset from the centre of the 8 anions that are its nearest in the unstrained crystal.", "that_shift_in_the_middle_along_the_crystal's_as_percent_of_it": 92}, "levels_eV": {"the_top's_vacuum_over_the_bottom's": {"r²SCAN+rVV10": 0.0, "r²SCAN": 0.0, "PBEsol": 0.0, "LDA": 0.0, "HSE06": 0.0}, "about_the_edges": "Against the vacuum beside each face. The film's own edges are its last filled and first empty levels, wherever in the film they lie. The crystal's edges are those of the bulk, placed by the mean potential at the middle layers' cations, so they leave out surface states and confinement.", "the_film's_own_edges": {"r²SCAN+rVV10": {"top": {"ionisation_energy": 7.99, "electron_affinity": 3.94}, "bottom": {"ionisation_energy": 7.99, "electron_affinity": 3.94}, "gap": 4.05}, "one-shot HSE06": {"top": {"ionisation_energy": 8.76, "electron_affinity": 3.5}, "bottom": {"ionisation_energy": 8.76, "electron_affinity": 3.5}, "gap": 5.26}, "HSE06": {"top": {"ionisation_energy": 8.76, "electron_affinity": 3.61}, "bottom": {"ionisation_energy": 8.76, "electron_affinity": 3.61}, "gap": 5.15}}, "the_crystal's_edges": {"r²SCAN+rVV10": {"top": {"ionisation_energy": 8.29, "electron_affinity": 3.9}, "bottom": {"ionisation_energy": 8.29, "electron_affinity": 3.9}, "gap": 4.38}, "one-shot HSE06": {"top": {"ionisation_energy": 9.03, "electron_affinity": 3.42}, "bottom": {"ionisation_energy": 9.03, "electron_affinity": 3.42}, "gap": 5.61}, "HSE06": {"top": {"ionisation_energy": 9.08, "electron_affinity": 3.57}, "bottom": {"ionisation_energy": 9.08, "electron_affinity": 3.57}, "gap": 5.51}}}, "r²SCAN+rVV10_structure": {"about": "Coordinations are Hoppe's effective ones, with their weighted bond lengths. An anion's charge is Bader's, with its hydrogens'. A face's anions are those down to 1.2 Å under its outer layer of cations.", "space_group_within_0.05_A": "Pc", "its_cut_leaves_two_like_faces": true, "the_crystal": {"coordination": 6.8, "bond_A": 2.148, "bader_charge_e": 2.68, "anions": ["8 O on 3 cations at 2.12 Å, -1.33 e", "8 O on 4 cations at 2.19 Å, -1.35 e"]}, "layers_of_cations_from_the_top": {"coordination": [5.1, 6.5, 6.7, 6.7, 6.5, 5.1], "bond_A": [2.069, 2.142, 2.145, 2.145, 2.142, 2.069], "bader_charge_e": [2.59, 2.67, 2.68, 2.68, 2.67, 2.59]}, "spacings_between_them_A": [2.448, 2.685, 2.371, 2.685, 2.448], "their_changes_from_the_crystal's_percent": [3.8, -0.7, 0.5, -0.7, 3.8], "each_face's_anions_and_any_foreign_ones_inside": {"top": ["4 O on 2 cations at 1.97 Å, -1.22 e", "1 O on 3 cations at 2.13 Å, -1.35 e", "2 O on 4 cations at 2.24 Å, -1.38 e"], "bottom": ["4 O on 2 cations at 1.97 Å, -1.22 e", "1 O on 3 cations at 2.13 Å, -1.35 e", "2 O on 4 cations at 2.24 Å, -1.38 e"]}, "cell_A": [[10.169, 0.0, 0.0], [0.0, 5.273, 0.0], [0.0, 0.0, 29.1]], "fractional_positions": {"O": "0.2084 0.3570 0.7592; 0.4901 0.3489 0.7582; 0.9875 0.7820 0.7524; 0.7098 0.7972 0.7476; 0.2262 0.8855 0.6949; 0.7405 0.2568 0.6860; 0.9959 0.2546 0.6853; 0.4921 0.7343 0.6736; 0.4866 0.2298 0.6734; 0.2491 0.3804 0.6710; 0.7446 0.7360 0.6620; 0.9923 0.7589 0.6614; 0.7987 0.1223 0.6011; 0.3034 0.1331 0.5995; 0.0432 0.3625 0.5990; 0.5619 0.3312 0.5942; 0.5312 0.8162 0.5819; 0.2876 0.6417 0.5767; 0.0564 0.8791 0.5744; 0.8052 0.6272 0.5728; 0.2467 0.2722 0.5072; 0.4967 0.2285 0.5066; 0.7481 0.2640 0.5062; 0.9967 0.2338 0.5050; 0.4967 0.7338 0.4950; 0.2481 0.7640 0.4938; 0.9967 0.7285 0.4934; 0.7467 0.7722 0.4928; 0.3052 0.1272 0.4272; 0.5564 0.3791 0.4256; 0.7876 0.1418 0.4232; 0.0312 0.3161 0.4180; 0.0619 0.8311 0.4058; 0.5432 0.8625 0.4009; 0.8034 0.6332 0.4005; 0.2987 0.6222 0.3988; 0.4923 0.2588 0.3386; 0.2446 0.2359 0.3380; 0.7491 0.8804 0.3290; 0.9866 0.7298 0.3266; 0.9921 0.2342 0.3264; 0.4959 0.7546 0.3147; 0.2405 0.7567 0.3140; 0.7262 0.3854 0.3051; 0.2100 0.2968 0.2524; 0.4877 0.2823 0.2476; 0.9903 0.8483 0.2418; 0.7085 0.8570 0.2408", "Zr": "0.3415 0.1745 0.7249; 0.6119 0.5243 0.7169; 0.1103 0.5756 0.7160; 0.8611 0.9411 0.7107; 0.1275 0.0591 0.6361; 0.6138 0.0136 0.6360; 0.8668 0.4572 0.6337; 0.4021 0.4939 0.6262; 0.8754 0.9692 0.5424; 0.1170 0.5343 0.5419; 0.3677 0.9694 0.5409; 0.6266 0.5294 0.5378; 0.1266 0.0294 0.4622; 0.8677 0.4694 0.4591; 0.6170 0.0344 0.4581; 0.3754 0.4692 0.4576; 0.9021 0.9939 0.3738; 0.3668 0.9572 0.3663; 0.1138 0.5135 0.3640; 0.6275 0.5591 0.3639; 0.3611 0.4410 0.2893; 0.6104 0.0756 0.2840; 0.1119 0.0241 0.2831; 0.8415 0.6744 0.2752"}}, "notes_on_the_results": {"doubts": ["Any faces with which it leaves its phase are passed over, so its faces needn't be those that it has at other thicknesses.", "It isn't the lowest form, as in the face's smallest cell a film that we count as having left this phase lies 0.24 J/m² lower in r²SCAN+rVV10.", "No barrier towards the lower film was calculated, so this one may only rest on a shoulder on the way there."]}, "run_times": ["a crystal's r²SCAN+rVV10 relaxation in VASP, with steps from PET-MAD, 10 runs (12 to 24 atoms): 274 to 1,537 s each on 16 vCPUs (AMD EPYC, Intel Xeon).", "a search of the faces with the learned potential PET-MAD, 4 runs (36 to 72 atoms): 146 to 364 s each on 16 vCPUs (AMD EPYC, Intel Xeon).", "a film's r²SCAN+rVV10 relaxation in VASP, with steps from PET-MAD, 9 runs (36 to 72 atoms): 322 to 1,461 s each on 16 vCPUs (AMD EPYC).", "relaxations with the learned potential PET-MAD, 9 runs (36 to 72 atoms): 21 to 85 s each on 8 vCPUs (AMD EPYC, Intel Xeon).", "a film's single points in VASP, in r²SCAN+rVV10, r²SCAN, PBEsol and the LDA, with Bader's charges by critic2 (72 atoms): 3,769 s on 16 vCPUs (Intel Xeon).", "a film's one-shot HSE06 single point in VASP, after one in r²SCAN+rVV10 (72 atoms): 2,168 s on 16 vCPUs (Intel Xeon).", "a film's HSE06 single point in VASP, after one in r²SCAN+rVV10 (72 atoms): 7,000 s on 32 vCPUs (AMD EPYC).", "a crystal's single points in VASP, in r²SCAN+rVV10, r²SCAN, PBEsol and the LDA, with Bader's charges by critic2 (24 atoms): 332 s on 8 vCPUs (AMD EPYC).", "a crystal's one-shot HSE06 single point in VASP, after one in r²SCAN+rVV10 (24 atoms): 114 s on 16 vCPUs (Intel Xeon).", "a crystal's HSE06 single point in VASP, after one in r²SCAN+rVV10, 3 runs (12 to 24 atoms): 770 to 1,197 s each on 32 vCPUs (AMD EPYC).", "a crystal's single points in VASP, in r²SCAN+rVV10, r²SCAN, PBEsol and the LDA, with Bader's charges by critic2, 2 runs (12 atoms): 179 to 240 s each on 16 vCPUs (AMD EPYC).", "a crystal's one-shot HSE06 single point in VASP, after one in r²SCAN+rVV10, 2 runs (12 atoms): 171 to 197 s each on 8 vCPUs (AMD EPYC).", "a crystal's r²SCAN+rVV10 relaxation in VASP, with steps from PET-MAD, 2 runs (12 atoms): 330 to 446 s each on 8 vCPUs (Intel Xeon)."]}